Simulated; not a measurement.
{"formula": "MnPS3", "space_group": "C2/m", "property": "relaxed structure and ground state", "method": {"name": "AM05", "program": "VASP 6.6.1", "in_general": "The crystal is relaxed with density functional theory in VASP, a plane-wave PAW code, using AM05, a GGA functional, with spin. DFT starts from a learned potential's guess (PET-MAD or PET-OMat) where that lies near the starting structure, and from the starting structure too where the guess goes far. A few collinear magnetic orders are tried wherever a moment survives, and the relaxation keeps the starting symmetry unless such an order lowers it. All this is at 0 K, for perfectly ordered crystals, without zero-point energy, spin–orbit coupling, a Hubbard U or long-range dispersion forces. VASP gives the energies, forces and stresses, and our own optimiser moves the atoms and the cell, with the stress corrected for the finite cutoff."}, "caution": "Some of these results are doubtful; see the notes after them.", "values": {"volume_Å3_per_atom": 31.04, "density_g_per_cm3": 1.95, "band_gap_eV": 1.05, "least_direct_gap_eV": 1.15, "magnetic_order": "antiferromagnetic", "net_spin_moment_μB_per_formula_unit": 0.0, "largest_atomic_spin_moment_μB": 4.08}, "structure": {"cell": {"a": 5.971, "b": 10.343, "c": 10.59, "beta": 108.34}, "sites": [["Mn", "4g", 0, 0.1667, 0], ["P", "4i", 0.4392, 0, 0.891], ["S", "4i", 0.2573, 0, 0.1584], ["S", "8j", 0.2539, 0.3345, 0.1584]], "relaxed_in": "AM05", "starting_structure": "a calculated one from the Materials Project", "before_relaxation": {"space_group": "C2/m", "cell": {"a": 6.076, "b": 10.515, "c": 7.053, "beta": 106.48}, "sites": [["Mn", "4g", 0, 0.1668, 0], ["P", "4i", 0.4462, 0, 0.8378], ["S", "4i", 0.2564, 0, 0.2391], ["S", "8j", 0.2405, 0.3387, 0.2391]]}}, "notes_on_the_results": {"notes": ["Relaxed MnPS₃: space group C2/m, 10 atoms in the primitive cell, 31.04 Å³ per atom, 1.95 g/cm³", "Neighbours: Mn has 6 S at 2.55 Å [MnS₆ octahedron, angles 85 to 95°]. P has 3 S at 2.04 Å and 1 P at 2.19 Å. S1 has 1 P at 2.04 Å and 2 Mn at 2.55 Å. S2 has 1 P at 2.04 Å and 2 Mn at 2.55 Å. The shortest Mn–Mn distance is 3.45 Å.", "The strongest bonds, judged by their lengths, form layers, and the shortest contact between those is S–S at 6.89 Å.", "DFT ends in this structure from a learned potential's guess, which lay near the starting structure.", "Elemental S couldn't be calculated in AM05, so there is no formation energy.", "Magnetism: antiferromagnetic, with no net moment. Spins are opposed in all of the Mn–Mn pairs at 3.45 Å. The spins form alternating (010) layers, 1.7 to 3.4 Å apart. The moments within atomic spheres, whose radii are about 0.4 of each atom's shortest bond and so grow with it, are Mn ±4.08 μB.", "This is the lowest state found from ten collinear starts (seven more did not converge). On the structure relaxed from parallel spins, rougher runs with fewer k-points give the states these energies in meV per Mn, by the share of Mn–Mn pairs that are opposed: this order (all at 3.45 Å and all at 10.20 Å), −109; 1/3 at 3.45 Å and none at 10.20 Å, −67; 1/3 at 3.45 Å and all at 10.20 Å, −67; 2/3 at 3.45 Å and none at 10.20 Å, −58; parallel, 0. Relaxing this state failed or led to another, so its structure is not its own minimum. In the list, the state at 0 is a metal.", "Band gap (AM05): 1.05 eV, indirect, from a point near k = (0.29, 0, −0.29) to a point near k = (0.33, 0.99, 0.04). The least direct gap is 1.15 eV, at a point near k = (0.57, 0, −0.57). Here k is in the reciprocal axes of the conventional cell."], "on_the_method": {"caveats": ["Its layers, chains or molecules are all but unbound in this functional, so its volume probably depends on where the relaxation stopped."]}}, "run_times": {"this_calculation": ["VASP, AM05 single point, 7 runs (10 atoms, spin-polarised): from 33 s (3×3×3 k-mesh, light settings) to 25 min (75 k-points) on 16 vCPUs, summing to 53 min.", "VASP, AM05 single point, 6 runs (20 atoms, spin-polarised, light settings): from 1.7 min (54 k-points) to 80 min (48 k-points) on 32 vCPUs, summing to 3.0 h.", "The learned potential PET-OMat, finite-difference Hessian to precondition DFT's relaxation, 9 runs (10 atoms): 9 to 12 s each on 4 vCPUs, summing to 94 s.", "VASP, AM05 relaxation, 6 runs (10 atoms, spin-polarised): from 9.0 min (3×3×3 k-mesh, 14 steps) to 2.8 h (75 k-points, 10 steps) on 16 vCPUs, summing to 8.4 h.", "VASP, AM05 single point, with its SCF unconverged, 5 runs (10 atoms, spin-polarised, light settings): from 33 min (90 k-points) to 57 min (81 k-points) on 16 vCPUs, summing to 3.6 h.", "VASP, AM05 single point, with its SCF unconverged, 12 runs (spin-polarised, light settings): from 41 min (20 atoms, 45 k-points) to 6.6 h (40 atoms, 30 k-points) on 32 vCPUs, summing to 20 h.", "VASP, check of an input that wasn't run, unfinished, 6 runs: 1 to 3 s each on 16 vCPUs, summing to 13 s.", "VASP, check of an input that wasn't run, unfinished, 6 runs: 1 to 2 s each on 32 vCPUs, summing to 11 s.", "VASP, AM05 relaxation, with its SCF unconverged, 6 runs (10 atoms, spin-polarised): from 26 min (18 k-points) to 1.7 h (180 k-points) on 16 vCPUs, summing to 5.8 h.", "VASP, AM05 single point with band energies (10 atoms, 75 k-points, bands at 196 k-points, spin-polarised): 28 min on 16 vCPUs (AMD EPYC).", "Together these used 1059 vCPU-hours."]}}